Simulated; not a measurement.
{"material": "amorphous Sc₂O₃", "defect": "interstitial Al", "method": "These results are calculated by density functional theory, in the hybrid HSE06 unless a key names another functional. The film is modelled by 6 periodic cells, with no surface, which were chosen from 11 for a low energy and a wide gap. First the learned potential PET-MAD-S 1.6 quenched them from the melt at about 300 K/ps, with springs to keep hot anions from pairing. r²SCAN then aged each by keeping whichever of over 100 local disturbances lowered it, and r²SCAN+rVV10 relaxed it to zero stress. Plain r²SCAN then relaxed its atoms once more. Each site is a random hollow of a cell. The film only relaxes about the defect, and isn't melted or annealed with it, so an impurity that was there during growth may be bonded otherwise. The search can move the defect by a bond or more, and to another place at each charge. Our plane-wave PAW DFT code relaxed each charge at fixed volume and spin, first in r²SCAN (500 eV) from distorted starts and from the neighbouring charges' structures, and then in HSE06 (450 eV) from the best of those, at Γ. Spin–orbit coupling and zero-point motion are left out. Charged cells have Kumagai and Oba's correction, and vertical levels that of Gake et al., both in our own code, with the film's dielectric constants from perturbation theory in r²SCAN, at Γ in one to three of its cells.", "known_error": "In our tests, mostly on vacancies, H and main-group guests in oxides and nitrides, a site's thermodynamic level in HSE06 moved by 0.05 eV in VASP at the same structures (root mean square), by 0.2 in a cell four times as large, and by 0.2 with 60% more starts, which moved a mean of six sites by 0.1. Most hardly moved, and a few by 1 eV or more. Those starts moved HSE06's vertical levels by 0.4 eV, and formation energies in both HSE06 and r²SCAN by 0.2, apart from two sites in Si₃N₄. Where we compared them, HSE06's gaps of such cells lay from about 1.5 eV under measured ones (SiO₂ and AlN) to about 1 over (Nb₂O₅), so whether a level near an edge is in a real film's gap isn't settled.", "check_against_measurements": "In HSE06, eleven vertical levels in amorphous oxides were 0.9 eV from measured absorption, photoemission and detrapping energies (root mean square), which misses our bar of 0.6, though an absorption also has the attraction that these leave out. The error in a change was 1.2 eV, against 2.1 for predicting none. HSE06's thermodynamic levels in two silicate glasses failed against redox potentials in melts: under 80% of pairs were in order, and changes were worse than predicting none. A melt compensates each charge and these cells don't, and the errors follow the defect's charge, by about 1 eV for each unit.", "definitions": "A level is the Fermi level at which two relaxed charges are equal in energy, whatever barrier lies between them. A vertical level keeps the atoms of its first charge, and has no attraction between electron and hole. Each method's edges are its own highest filled and lowest empty levels of the same cell with nothing added. They can be tail states, and they and the film's own traps can lie on the miscoordinated atoms that a fast quench leaves. U is the level at which a charge gains an electron less that at which it loses one. It is given only at sites where every carrier is on or beside the defect, and the spin on the Al changes in both steps with no bond between anions made or broken, so its mean needn't be the difference of the mean levels. A carrier counts as spread if under about half of it lies in a sphere of 15 atoms' volume. So small a cell can't hold a shallow, hydrogen-like state. A state with no unpaired electron is spin-restricted. Each method has its own state of each charge, which is the lowest that it found, except that one with a spread carrier has to be 0.7 eV lower to count, and one with a carrier trapped elsewhere 0.5 eV. Charges that weren't tried can be lower, as the film itself can trap further carriers. A bond is any contact within 0.45 Å of the covalent radii's sum that no third atom bridges at over 80°. Formation energies have the Fermi level at the method's own valence edge, and exchange atoms with fcc Al. They leave out what the glass itself gained, where undoing the defect shows a gain. If the Al held all the change, its formal valence would be the charge. An atom's spin or share is that in its Voronoi cell.", "charges_tried": ["+3", "+2", "+1"], "site": "2 of 6", "caution": "Some of these results are doubtful; see the notes after them.", "place_angstrom": [3.98, 7.03, 9.18], "the_host_cells_atoms_by_number_of_bonds_in_r2scan": {"O": {"3": 11, "4": 45, "5": 7}, "Sc": {"5": 8, "6": 30, "7": 4}}, "structure_before_relaxing_made_from_the_r2scan_host": {"lattice_angstrom": [[10.679, -0.24, -0.028], [-0.235, 10.701, 0.098], [-0.025, 0.101, 10.913]], "positions_angstrom": {"O1": [5.92, 8.95, 7.25], "O2": [6.5, 0.96, 1.56], "O3": [4.73, 3.15, 10.09], "O4": [3.81, 9.25, 5.46], "O5": [9.81, 4.94, 9.51], "O6": [1.84, 2.61, 9.66], "O7": [7.62, 6.35, 4.8], "O8": [2.94, 4.02, 7.15], "O9": [4.9, 6.62, 2.49], "O10": [10.43, 7.69, 9.77], "O11": [0.27, 3.4, 7.5], "O12": [9.78, 7.19, 1.46], "O13": [8.66, 9.43, 6.65], "O14": [5.4, 3.87, 2.18], "O15": [4.37, 1.11, 4.86], "O16": [0.79, 4.89, 5.34], "O17": [3.0, 8.47, 8.51], "O18": [10.64, 4.6, 1.45], "O19": [6.37, 9.04, 4.39], "O20": [2.04, 5.55, 9.33], "O21": [6.69, 1.15, 6.98], "O22": [1.56, 1.5, 5.84], "O23": [7.28, 8.79, 1.49], "O24": [6.85, 0.42, 9.81], "O25": [7.48, 5.99, 2.14], "O26": [5.34, 8.42, 10.46], "O27": [2.29, 5.14, 2.94], "O28": [6.1, 3.7, 5.0], "O29": [8.24, 4.05, 6.85], "O30": [1.29, 0.36, 8.32], "O31": [7.5, 6.68, 7.44], "O32": [1.8, 9.59, 10.68], "O33": [0.9, 9.57, 5.97], "O34": [9.41, 0.89, 8.47], "O35": [2.54, 3.85, 0.85], "O36": [9.06, 3.63, 4.31], "O37": [9.48, 1.37, 5.72], "O38": [9.7, -0.19, 11.23], "O39": [3.92, 1.31, 7.78], "O40": [8.08, 3.59, 1.12], "O41": [8.03, 8.69, 9.21], "O42": [1.45, 1.08, 0.92], "O43": [2.27, 7.43, 3.95], "O44": [7.36, 2.96, 9.67], "O45": [1.53, 10.26, 3.21], "O46": [9.19, 9.48, 3.32], "O47": [4.82, 6.32, 5.17], "O48": [4.97, 6.29, 7.97], "O49": [2.33, 6.69, 6.5], "O50": [10.19, 6.74, 4.07], "O51": [10.32, 6.41, 6.93], "O52": [7.57, 6.5, 10.36], "O53": [10.01, 2.49, 10.49], "O54": [8.98, 1.26, 2.2], "O55": [6.88, 1.05, 4.25], "O56": [2.14, 6.92, 0.93], "O57": [3.67, 1.61, 2.14], "O58": [4.33, 9.41, 2.17], "O59": [0.57, 2.4, 3.29], "O60": [5.45, 3.69, 7.64], "O61": [4.99, 5.65, 10.79], "O62": [4.11, 0.42, 10.58], "O63": [3.42, 3.53, 4.47], "Sc64": [9.56, 3.13, 2.46], "Sc65": [4.39, 2.8, 6.05], "Sc66": [9.19, 6.71, 8.6], "Sc67": [9.34, 5.32, 5.41], "Sc68": [2.61, 10.26, 1.5], "Sc69": [2.02, 2.23, 7.72], "Sc70": [4.03, 4.77, 8.87], "Sc71": [5.4, 2.01, 3.08], "Sc72": [3.97, 7.75, 6.91], "Sc73": [6.36, 5.16, 6.64], "Sc74": [5.76, 1.93, 8.77], "Sc75": [3.26, 2.12, 0.15], "Sc76": [9.01, 8.55, 0.05], "Sc77": [5.55, 10.08, 0.5], "Sc78": [1.72, 7.7, 9.99], "Sc79": [8.94, 5.42, 0.62], "Sc80": [-0.39, 10.89, 6.84], "Sc81": [1.17, 5.24, 7.44], "Sc82": [2.37, 3.09, 2.8], "Sc83": [7.77, 2.39, 5.55], "Sc84": [7.61, 10.4, 8.22], "Sc85": [6.18, 7.11, 0.94], "Sc86": [0.82, 4.22, 10.56], "Sc87": [7.37, 8.13, 5.98], "Sc88": [0.87, 7.71, 5.48], "Sc89": [8.61, 7.55, 3.05], "Sc90": [3.53, 5.56, 1.33], "Sc91": [5.51, 10.53, 5.68], "Sc92": [6.29, 7.58, 8.94], "Sc93": [2.85, 10.33, 9.07], "Sc94": [9.14, 3.12, 8.57], "Sc95": [0.04, 0.42, 2.34], "Sc96": [6.23, 3.95, 0.29], "Sc97": [0.89, 6.57, 2.48], "Sc98": [4.29, 8.16, 3.73], "Sc99": [7.44, 10.43, 3.02], "Sc100": [6.1, 5.31, 3.58], "Sc101": [2.54, -0.04, 4.89], "Sc102": [2.83, 5.45, 4.86], "Sc103": [0.22, 2.91, 5.29], "Sc104": [8.21, 1.5, 0.21], "Sc105": [0.36, 1.0, 10.06], "Al106": [3.98, 7.03, 9.18]}}, "gap_in_hse06_ev": 5.66, "gap_in_r2scan_ev": 4.41, "levels": [{"charges": "+3/+2", "above_valence_edge_in_hse06_ev": 4.28, "below_conduction_edge_in_hse06_ev": 1.38, "above_valence_edge_in_r2scan_ev": 3.47, "notes_on_hse06": ["Here a carrier lies mainly on the film's atoms beyond the defect's first neighbours at charge +2, in a trap that the film has anyway or that the defect made."]}, {"charges": "+2/+1", "above_valence_edge_in_hse06_ev": 4.46, "below_conduction_edge_in_hse06_ev": 1.21, "above_valence_edge_in_r2scan_ev": 3.81, "notes_on_hse06": ["Here a carrier lies mainly on the film's atoms beyond the defect's first neighbours at charge +2, in a trap that the film has anyway or that the defect made."]}], "vertical_levels": [{"from_charge": "+1", "to_charge": "+2", "above_valence_edge_in_hse06_ev": 2.17, "below_conduction_edge_in_hse06_ev": 3.5}], "states_in_hse06": [{"charge": "+3", "unpaired_electrons": 0, "lowest_of_the_charges_tried_at_fermi_levels": "below 4.28 eV", "correction_included_in_hse06_ev": 1.1, "bonds_of_the_added_Al": "O at 1.74, O at 1.76, O at 1.80, O at 1.81 Å", "other_minima": [{"uncorrected_energy_over_this_in_hse06_ev": 0.33, "unpaired_electrons": 0}], "unpaired_electrons_tried_in_either_method": [0], "starts": {"HSE06": 2, "r²SCAN": 11}, "largest_force_ev_per_angstrom": 0.019, "relaxed_positions_of_atoms_that_moved_over_0.15_angstrom": {"O1": [5.91, 9.02, 7.05], "O3": [5.06, 3.59, 10.19], "O4": [3.77, 9.2, 5.19], "O5": [10.34, 4.57, 9.46], "O6": [2.37, 3.5, 9.44], "O7": [7.43, 6.15, 5.03], "O8": [2.87, 4.15, 6.99], "O9": [4.21, 6.75, 2.91], "O10": [10.0, 7.27, 10.09], "O11": [0.26, 3.2, 7.42], "O12": [9.48, 6.89, 1.7], "O13": [8.86, 8.94, 7.01], "O14": [5.47, 3.94, 2.34], "O16": [0.63, 4.86, 5.5], "O17": [3.23, 8.79, 8.3], "O18": [10.66, 4.42, 1.42], "O19": [6.83, 8.98, 4.39], "O20": [2.32, 6.8, 10.37], "O22": [1.79, 1.69, 5.79], "O23": [7.05, 9.01, 1.43], "O25": [6.79, 6.34, 2.44], "O26": [5.0, 8.55, 10.38], "O27": [1.99, 5.14, 3.12], "O29": [8.28, 3.9, 6.82], "O30": [1.36, 0.55, 8.39], "O31": [7.29, 6.61, 7.7], "O32": [1.97, 9.77, 10.62], "O34": [9.42, 0.5, 8.5], "O35": [2.59, 3.99, 1.0], "O37": [9.52, 1.18, 5.7], "O38": [10.41, -1.0, 11.43], "O39": [3.95, 1.5, 7.81], "O41": [7.76, 8.65, 9.49], "O42": [1.6, 1.5, 0.46], "O43": [1.82, 7.27, 4.41], "O44": [7.53, 2.99, 9.45], "O45": [1.77, 10.22, 3.13], "O46": [9.2, 9.39, 3.2], "O47": [4.75, 6.1, 5.67], "O48": [4.54, 6.56, 8.53], "O49": [2.15, 6.7, 6.87], "O50": [9.87, 6.82, 4.4], "O51": [10.14, 6.29, 7.09], "O52": [7.48, 6.22, 10.62], "O53": [9.93, 2.15, 10.42], "O54": [9.08, 1.11, 1.94], "O56": [1.76, 7.53, 1.86], "O57": [3.71, 1.76, 2.09], "O58": [4.23, 9.38, 1.9], "O61": [4.81, 6.18, 11.29], "O62": [4.21, 0.74, 10.5], "O63": [3.6, 3.72, 4.38], "Sc66": [9.05, 7.37, 8.36], "Sc67": [9.28, 5.17, 5.49], "Sc68": [2.73, 10.7, 1.36], "Sc70": [3.97, 4.62, 8.72], "Sc72": [3.96, 7.74, 6.72], "Sc73": [6.52, 5.02, 6.61], "Sc74": [5.88, 2.1, 8.73], "Sc75": [3.61, 2.52, 0.13], "Sc76": [8.68, 8.31, 0.4], "Sc77": [5.57, 10.26, 0.41], "Sc78": [0.97, 8.18, 11.05], "Sc79": [9.31, 5.33, 0.2], "Sc81": [0.92, 5.18, 7.62], "Sc84": [7.44, 10.29, 8.27], "Sc85": [5.48, 7.6, 1.56], "Sc86": [0.84, 3.65, 10.81], "Sc87": [7.27, 7.99, 6.06], "Sc88": [0.62, 7.76, 5.87], "Sc89": [8.27, 7.47, 3.31], "Sc90": [3.02, 5.89, 1.36], "Sc91": [5.55, 10.42, 5.52], "Sc92": [6.3, 7.22, 9.41], "Sc93": [2.97, 10.57, 9.01], "Sc94": [9.27, 2.97, 8.56], "Sc95": [0.03, 0.18, 2.42], "Sc96": [6.28, 4.65, 0.69], "Sc97": [0.49, 6.42, 2.96], "Sc98": [3.08, 8.38, 3.35], "Sc100": [5.64, 5.36, 3.81], "Sc102": [2.66, 5.41, 5.12], "Sc104": [7.97, 1.82, 0.21], "Sc105": [0.26, 0.64, 10.1], "Al106": [3.62, 7.69, 9.62]}}, {"charge": "+2", "unpaired_electrons": 1, "carriers": "some trapped elsewhere in the film", "lowest_of_the_charges_tried_at_fermi_levels": "above 4.28 eV and below 4.46 eV", "correction_included_in_hse06_ev": 0.74, "bonds_of_the_added_Al": "O at 1.74, O at 1.76, O at 1.79, O at 1.80 Å", "atoms_with_most_spin": [{"atom": "Sc66", "spin": 0.34, "from_the_added_atom_angstrom": 5.3, "bonds": "O at 1.99, O at 2.00, O at 2.12, O at 2.13, O at 2.16 Å"}, {"atom": "Sc80", "spin": 0.13, "from_the_added_atom_angstrom": 5.8, "bonds": "O at 2.02, O at 2.02, O at 2.07, O at 2.10, O at 2.21 Å"}], "other_minima": [{"uncorrected_energy_over_this_in_hse06_ev": 0.75, "unpaired_electrons": 1, "carriers": "on or beside the defect"}], "unpaired_electrons_tried_in_either_method": [1], "starts": {"HSE06": 3, "r²SCAN": 23}, "largest_force_ev_per_angstrom": 0.026, "relaxed_positions_of_atoms_that_moved_over_0.15_angstrom": {"O1": [5.86, 9.03, 7.06], "O3": [5.08, 3.57, 10.21], "O4": [3.74, 9.24, 5.18], "O5": [10.36, 4.5, 9.46], "O6": [2.4, 3.48, 9.46], "O7": [7.43, 6.13, 5.03], "O8": [2.87, 4.22, 7.03], "O9": [4.13, 6.74, 2.91], "O10": [9.94, 7.16, 10.17], "O11": [0.29, 3.21, 7.41], "O12": [9.37, 6.8, 1.77], "O13": [8.71, 9.04, 6.93], "O14": [5.46, 3.88, 2.35], "O16": [0.64, 4.87, 5.52], "O17": [3.27, 8.8, 8.34], "O18": [10.63, 4.39, 1.39], "O19": [6.77, 8.96, 4.39], "O20": [2.32, 6.79, 10.31], "O22": [1.99, 1.89, 5.7], "O23": [7.01, 8.96, 1.45], "O25": [6.7, 6.29, 2.47], "O26": [5.04, 8.5, 10.4], "O27": [1.9, 5.14, 3.13], "O28": [6.15, 3.57, 5.07], "O29": [8.29, 3.89, 6.83], "O30": [1.36, 0.62, 8.34], "O31": [7.35, 6.63, 7.7], "O32": [1.93, 9.81, 10.58], "O33": [0.92, 9.78, 5.93], "O34": [9.38, 0.57, 8.5], "O35": [2.57, 3.96, 1.03], "O37": [9.56, 1.2, 5.73], "O38": [10.4, -1.04, 11.45], "O39": [3.97, 1.5, 7.8], "O41": [7.8, 8.67, 9.51], "O42": [1.59, 1.47, 0.43], "O43": [1.76, 7.31, 4.39], "O44": [7.55, 2.98, 9.44], "O45": [1.75, 10.23, 3.1], "O46": [9.17, 9.34, 3.19], "O47": [4.78, 6.17, 5.68], "O48": [4.59, 6.56, 8.53], "O49": [2.15, 6.76, 6.84], "O50": [9.85, 6.84, 4.43], "O51": [10.15, 6.32, 7.1], "O52": [7.41, 6.21, 10.69], "O53": [9.92, 2.09, 10.45], "O54": [9.07, 1.08, 1.96], "O56": [1.68, 7.54, 1.8], "O58": [4.19, 9.35, 1.87], "O61": [4.72, 6.12, 11.31], "O62": [4.2, 0.73, 10.51], "O63": [3.66, 3.87, 4.37], "Sc66": [9.19, 7.54, 8.37], "Sc67": [9.3, 5.19, 5.52], "Sc68": [2.69, 10.69, 1.33], "Sc69": [2.08, 2.39, 7.7], "Sc70": [3.99, 4.63, 8.75], "Sc72": [3.97, 7.78, 6.72], "Sc73": [6.55, 5.02, 6.64], "Sc74": [5.88, 2.11, 8.72], "Sc75": [3.61, 2.51, 0.15], "Sc76": [8.67, 8.26, 0.46], "Sc77": [5.56, 10.23, 0.4], "Sc78": [0.96, 8.17, 10.92], "Sc79": [9.27, 5.27, 0.17], "Sc80": [-0.47, 10.75, 7.02], "Sc81": [0.92, 5.2, 7.63], "Sc82": [2.4, 3.2, 2.91], "Sc84": [7.42, 10.3, 8.26], "Sc85": [5.43, 7.56, 1.56], "Sc86": [0.83, 3.59, 10.81], "Sc87": [7.21, 7.97, 6.09], "Sc88": [0.62, 7.82, 5.89], "Sc89": [8.2, 7.41, 3.35], "Sc90": [2.94, 5.89, 1.36], "Sc91": [5.55, 10.43, 5.52], "Sc92": [6.37, 7.23, 9.37], "Sc93": [2.95, 10.59, 8.99], "Sc94": [9.29, 2.89, 8.55], "Sc95": [0.0, 0.14, 2.42], "Sc96": [6.25, 4.65, 0.73], "Sc97": [0.42, 6.46, 2.95], "Sc98": [3.03, 8.4, 3.33], "Sc100": [5.56, 5.3, 3.84], "Sc101": [2.59, 0.13, 4.9], "Sc102": [2.62, 5.48, 5.12], "Sc104": [7.97, 1.79, 0.2], "Sc105": [0.26, 0.56, 10.06], "Al106": [3.67, 7.66, 9.62]}}, {"charge": "+1", "unpaired_electrons": 0, "carriers": "on or beside the defect", "lowest_of_the_charges_tried_at_fermi_levels": "above 4.46 eV", "correction_included_in_hse06_ev": 0.23, "bonds_of_the_added_Al": "O at 1.83, O at 1.87, O at 1.90, Sc at 2.88 Å", "other_minima": [{"uncorrected_energy_over_this_in_hse06_ev": 0.25, "unpaired_electrons": 2, "carriers": "some trapped elsewhere in the film"}, {"uncorrected_energy_over_this_in_hse06_ev": 0.31, "unpaired_electrons": 0}], "unpaired_electrons_tried_in_either_method": [0, 2], "starts": {"HSE06": 3, "r²SCAN": 37}, "largest_force_ev_per_angstrom": 0.037, "relaxed_positions_of_atoms_that_moved_over_0.15_angstrom": {"O1": [5.94, 9.03, 7.04], "O3": [4.89, 3.6, 10.1], "O4": [3.8, 9.16, 5.2], "O5": [10.04, 4.71, 9.4], "O6": [2.0, 2.4, 9.73], "O7": [7.45, 6.19, 5.04], "O8": [2.85, 4.04, 6.97], "O9": [4.27, 6.73, 2.87], "O10": [10.08, 7.36, 10.08], "O12": [9.49, 6.98, 1.66], "O13": [8.88, 8.98, 7.04], "O14": [5.5, 4.01, 2.27], "O16": [0.63, 4.88, 5.44], "O17": [3.3, 8.87, 8.31], "O19": [6.89, 9.04, 4.41], "O20": [2.05, 5.08, 9.31], "O23": [7.1, 9.07, 1.43], "O24": [6.93, 0.58, 9.79], "O25": [6.85, 6.46, 2.46], "O26": [5.08, 8.59, 10.39], "O27": [2.03, 5.11, 3.05], "O31": [7.3, 6.63, 7.69], "O32": [1.97, 10.0, 10.67], "O34": [9.41, 0.69, 8.44], "O37": [9.47, 1.22, 5.68], "O38": [10.41, -0.85, 11.34], "O39": [3.94, 1.51, 7.76], "O40": [8.12, 3.76, 1.1], "O41": [7.81, 8.69, 9.47], "O42": [1.46, 1.28, 1.1], "O43": [1.85, 7.23, 4.3], "O44": [7.44, 3.09, 9.54], "O45": [1.86, 10.15, 3.21], "O46": [9.24, 9.45, 3.13], "O47": [4.76, 6.06, 5.65], "O48": [4.53, 6.64, 8.54], "O49": [2.2, 6.71, 6.77], "O50": [9.9, 6.81, 4.32], "O51": [10.14, 6.37, 7.03], "O52": [7.41, 6.23, 10.58], "O53": [9.99, 2.28, 10.44], "O54": [9.11, 1.2, 1.96], "O56": [1.81, 7.48, 1.73], "O57": [3.8, 1.78, 2.09], "O58": [4.32, 9.36, 1.94], "O61": [4.83, 6.15, 11.25], "O62": [4.3, 0.75, 10.5], "O63": [3.51, 3.6, 4.36], "Sc66": [9.09, 7.37, 8.38], "Sc68": [2.8, 10.7, 1.48], "Sc70": [3.89, 4.75, 8.64], "Sc71": [5.46, 2.19, 3.16], "Sc72": [3.97, 7.75, 6.76], "Sc73": [6.51, 5.05, 6.59], "Sc74": [5.84, 2.13, 8.74], "Sc75": [3.56, 2.45, 0.13], "Sc76": [8.76, 8.45, 0.38], "Sc77": [5.64, 10.3, 0.41], "Sc78": [1.04, 8.34, 11.0], "Sc79": [9.24, 5.41, 0.21], "Sc81": [0.94, 5.25, 7.65], "Sc85": [5.54, 7.61, 1.5], "Sc86": [0.87, 3.96, 10.55], "Sc88": [0.66, 7.72, 5.78], "Sc89": [8.33, 7.58, 3.28], "Sc90": [3.1, 5.85, 1.35], "Sc91": [5.57, 10.43, 5.52], "Sc92": [6.3, 7.31, 9.36], "Sc93": [2.97, 10.63, 9.01], "Sc96": [6.26, 4.56, 0.5], "Sc97": [0.51, 6.42, 2.86], "Sc98": [3.15, 8.36, 3.36], "Sc99": [7.54, 10.52, 2.94], "Sc100": [5.72, 5.42, 3.75], "Sc102": [2.65, 5.36, 5.06], "Sc104": [8.04, 1.84, 0.21], "Sc105": [0.5, 0.86, 10.16], "Al106": [3.55, 7.75, 9.73]}}], "notes_on_the_results": {"caution": ["This cell began to crystallise in the search, at one charge or more, by the strength of its Bragg reflections. So its levels and bonds needn't be an amorphous film's, and its searched states are given no formation energy."]}}